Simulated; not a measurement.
{"formula": "Ti4Nb2In2C", "space_group": "I4/mmm", "property": "optical response and colour of a metal", "method": {"name": "r²SCAN", "program": "dft", "known_error": "In our tests on 21 metals, its reflectance near 633 nm missed the measured one by 4 percentage points in the median, but by 19 to 28 in copper, TiN and AuAl₂, and in an earlier test by 38 in VN."}, "notes": ["The spectrum is that of independent particles, without local fields or spin–orbit coupling. The free electrons' damping isn't calculated, but taken as 0.1 eV. The transitions between bands are smeared by 0.1 eV, and their lifetimes, which would smooth peaks and dips, are left out.", "A reflectance is a flat surface's at normal incidence, and the colour is that of its mirror reflection in daylight. They and ε are means over polarisations. The film is free-standing and has that mean ε, and the sunlight is AM1.5G. The sphere is far smaller than the wavelength, and a value for a range is a mean over photon energy.", "The lowest plasmon is taken as the first energy at which ε₁ rises through zero with an ε₂ under 2, or under 5 if that zero is sharp. The strongest peak of energy loss can lie far higher. Over 8 eV ε₁ often grazes zero, so the plasmon can be many eV wide, and another zero could have counted. Its energy hasn't been tested against measurement."], "structure": {"cell": {"a": 6.219, "c": 7.737}, "sites": [["Ti", "8h", 0.2456, 0.2456, 0], ["Nb", "4e", 0, 0, 0.2783], ["In", "4d", 0, 0.5, 0.25], ["C", "2a", 0, 0, 0]], "relaxed_in": "r²SCAN", "starting_structure": "a calculated one from the Alexandria database"}, "values": {"unscreened_plasma_energy_of_free_electrons_eV": 2.8, "least_unscreened_plasma_energy_over_polarisations_eV": 2.34, "polarisation_of_plasmon_and_onset": "across c", "lowest_plasmon_eV": 14.91, "interband_onset_eV": null, "reflectance_percent": {"450 nm": 52, "550 nm": 52, "633 nm": 53, "650 nm": 54}, "permittivity_at_633_nm": {"ε1": 3.1, "ε2": 22}, "interband_ε2": {"0.5 eV": 32, "0.75 eV": 34, "1 eV": 32, "1.25 eV": 31, "1.5 eV": 25, "2 eV": 21, "3 eV": 16, "5 eV": 11}, "colour_CIELAB": {"L*": 77, "a*": 0, "b*": -1, "C*": 1}, "sunlight_absorbed_by_an_opaque_piece_percent": 45, "daylight_through_a_10_nm_film_percent": 21, "width_of_hyperbolic_range_eV": 0.0, "absorption_of_a_small_sphere_in_water_um2_per_um3": {"400 to 700 nm": 12, "700 to 1350 nm": 4.2}, "mean_interband_ε2_from_800_to_2500_nm": 31}, "ground_state": {"method": "r²SCAN", "program": "dft", "energy_above_hull_meV_per_atom": 75, "magnetic_order": "none"}, "notes_on_the_results": {"notes": ["The free electrons' plasma energy is 2.80 eV (3.0 across c and 2.3 along c). The plasmon is given for light polarised across c, where the crystal conducts best. That polarisation's ε₁ first rises through zero at 0.54 eV, but with an ε₂ of 32 that is too damped to count as a plasmon. The lowest zero that is sharp, or has little loss, is the plasmon at 14.91 eV.", "Up to 8 eV, the mean ε₂ of the transitions between bands has a local peak of 11 at 6.1 eV. For light polarised across c, the ε₂ of the transitions between bands is already over 1 at 0.3 eV, the lowest energy that is looked at, so no onset is given. A clear window, in which it stays under 1 just above the plasmon, is looked for only where the plasmon lies under 5 eV.", "At 633 nm, depending on the polarisation, it reflects 55% across c and 50% along c, a contrast of 4 points by the unrounded values.", "The absorption of a small sphere of it in water has no strong, clear peak between 0.5 and 5 eV, but rises to 47 μm² per μm³ by 5 eV. The sphere's plasmon needs ε₁ near −3.5 and a small ε₂.", "From 3.90 eV to 4.58 eV, ε₁ is negative for one polarisation and positive for another, and that is the widest of several such stretches. But to count as hyperbolic it has to be larger in size than ε₂ in both, and no such range is 0.05 eV wide. Within that stretch it comes nearest at 4.36 eV, where ε is −1.1 + 9.5i across c and 2.9 + 12i along c."]}, "run_times": {"this_property": ["r²SCAN single point with independent-particle optics (9 atoms, 384 k-points, 192-point k-mesh for the optics, 128 bands, k·p interpolation between the k-points): 77 s on 4 vCPUs (Intel Xeon)."]}}